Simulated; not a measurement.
{"formula": "TiTaAlC", "space_group": "P6_3mc", "property": "orbital make-up of the electronic states", "method": {"name": "r²SCAN, with Löwdin's projections of the states", "program": "our DFT code", "known_error": "In our tests on 61 crystals, our DFT code and VASP agreed within 0.05 eV on a centre and 1 point on a share nine times in ten, but another choice of orbitals often changes a share by 10 to 60% of itself, and typically moves a centre by 0.1 eV, or by 0.3 for an early metal's d and 0.7 for a metal's p."}, "notes": ["Our DFT code projects the states on free atoms' orbitals, made orthogonal by Löwdin's method, and our own script averages over energy, so counts and shares are approximate.", "A shell's centre is the mean energy of the middle 80% of its filled states, over all its element's atoms, and its marks are the means around their 10% and 90% points. Its count includes its share of the bonds, so a formally empty shell has one too.", "Energies are from the Fermi level, and states are counted down to −17 eV. A shell may have gaps between its marks, so its centre is a mean and needn't be a level. Weight in a distant band can pull a mark far out, and the centre too.", "Densities of states are of both spins, and are converged to about 5%, except beside narrow peaks and in dips. Those at the Fermi level are averaged over about 0.1 eV, so beside a steep edge they take in its tail.", "The rest of the states lies in shells that aren't named, such as most elements' outer s, or in no orbital, as between the atoms. Most metals' empty p shells aren't projected on, so their neighbours' counts and shares take in part of that weight.", "These states are calculated without spin–orbit coupling, which would split Ta 5d."], "caution": "The crystal's structure or ground state is in some doubt; see the notes after the results.", "structure": {"cell": {"a": 3.058, "c": 13.834}, "sites": [["Ti", "2b", "1/3", "2/3", 0], ["Ta", "2b", "1/3", "2/3", 0.3251], ["Al", "2b", "1/3", "2/3", 0.6622], ["C", "2a", 0, 0, 0.4171]], "relaxed_in": "r²SCAN", "starting_structure": "a calculated one from the Open Quantum Materials Database"}, "values": {"filled_shells": {"Ti 3d": {"electrons_per_atom": 2.8, "centre_eV": -2.5, "lower_mark_eV": -6.5, "upper_mark_eV": -0.5}, "Ta 5d": {"electrons_per_atom": 3.9, "centre_eV": -3.19, "lower_mark_eV": null, "upper_mark_eV": -0.8}, "Al 3p": {"electrons_per_atom": 2.3, "centre_eV": -2.99, "lower_mark_eV": -6.8, "upper_mark_eV": -1.1}, "C 2p": {"electrons_per_atom": 3.3, "centre_eV": -4.26, "lower_mark_eV": -6.0, "upper_mark_eV": -2.7}}, "states_at_the_fermi_level_per_eV_per_atom": 0.32, "mean_states_per_eV_per_atom_in_ranges_from_the_fermi_level": {"−1.5 to 0 eV": 0.45, "−0.3 to 0 eV": 0.29, "0 to 0.3 eV": 0.36, "0 to 1.5 eV": 0.42}, "shares_at_the_fermi_level_percent": {"Ti 3d": 49, "Ta 5d": 33, "Al 3p": 10, "C 2p": 3, "the rest": 5}, "states_at_the_fermi_level_per_eV_per_atom_of_its_element": {"Ti 3d": 0.62, "Ta 5d": 0.41, "Al 3p": 0.13, "C 2p": 0.039}}, "ground_state": {"method": "r²SCAN", "program": "our DFT code", "energy_above_hull_meV_per_atom": 0, "magnetic_order": "none"}, "notes_on_the_results": {"notes": ["Part of Ta 5d lies far down, among the s bands, which pull its lower mark down to −7.9 eV, so that isn't given as a value.", "Within 1.5 eV of the Fermi level the density of states, per eV and atom and averaged over about 0.1 eV, is highest (0.94) at −1.40 eV. It stays above half of that from −2.53 to −1.12 eV, which reaches beyond those 1.5 eV. Within 1.5 eV of the Fermi level it is lowest (0.27) at −0.20 eV.", "The remaining notes are on the crystal's structure and ground state.", "Learned potentials relaxed some other structures of this formula and put them higher, and DFT didn't calculate them, so one may still be lower."]}, "run_times": {"this_property": ["Our DFT code, r²SCAN single point with density of states (8 atoms, 507 k-points, 3,125-point k-mesh for the density of states): 35 s on 4 vCPUs (AMD EPYC)."]}}